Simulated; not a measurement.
{"formula": "Ni2AsP", "space_group": "P2_1/c", "property": "band gap", "method": {"name": "HSE06, without phonons or spin–orbit coupling", "program": "dft", "known_error": "In our tests HSE06 closed several narrow gaps, of up to 0.3 eV, and an optical one of 0.75 eV. A zero can also be false where the real crystal has a lower symmetry."}, "values": {"band_gap_eV": 0.0}, "structure": {"cell": {"a": 7.093, "b": 6.101, "c": 4.944, "beta": 90.91}, "sites": [["Ni", "4e", 0.087, 0.1983, 0.4909], ["Ni", "4e", 0.3835, 0.6979, 0.4796], ["As", "4e", 0.3775, 0.0701, 0.3116], ["P", "4e", 0.1119, 0.5538, 0.3232]], "relaxed_in": "r²SCAN", "starting_structure": "a calculated one from the Alexandria database"}, "ground_state": {"method": "r²SCAN", "program": "dft", "energy_above_hull_meV_per_atom": 51, "band_gap_eV": 0.0, "magnetic_order": "none"}, "run_times": {"this_property": ["HSE06 single point with band energies (16 atoms, 72 k-points, bands at 12 k-points): 1.7 min on 16 vCPUs (Intel Xeon)."]}}